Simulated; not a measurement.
{"formula": "Ni4Cu", "space_group": "I4/m", "property": "electric field gradients and quadrupole couplings", "method": {"name": "r²SCAN", "program": "our DFT code", "known_error": "In our tests on 74 crystals, none a known magnet or with a U, 83 quadrupole couplings lay typically 10% from the measured ones, but small ones can be far off, and in four salts with nearly degenerate d orbitals Fe's Mössbauer splittings were mostly 1.6 to 3 times too large."}, "notes": ["The gradients are for atoms at rest. Vzz is the tensor's principal value of largest size. A coupling is the size of eQVzz/h, for the isotope's tabulated quadrupole moment Q (Stone, IAEA, INDC(NDS)-0833, 2021).", "The gradient at Ni is less sure than the known error says. In our repeats of gradients over 0.3 × 10²¹ V/m² that passed our other checks, our DFT code's and VASP's sizes differed by over a quarter at 17 of 48 sites of Ni and 12 of 44 of Ir, against 4% of all others.", "The gradients are those of the magnetic state, whose order, uneven filling of the orbitals or slight distortion can give a site a gradient or an asymmetry that the structure's symmetry forbids. Where it makes a site's atoms differ, the largest is given. An NQR line leaves out the hyperfine field of that order, which would split it.", "The remaining notes are on the crystal's structure and ground state.", "r²SCAN can give a metal moments that are too large, or that the real one lacks, and can choose the wrong order."], "caution": "Some of these results are doubtful; see the notes after them.", "values": {"sites": {"Ni": {"Vzz_1e21_V_per_m2": 1.34, "asymmetry": 0.83, "isotope": "61Ni", "quadrupole_coupling_size_MHz": 5.24, "highest_NQR_line_MHz": 2.91}, "Cu": {"Vzz_1e21_V_per_m2": -0.28, "asymmetry": 0.0, "Vzz_axis": "along c", "isotope": "63Cu", "quadrupole_coupling_size_MHz": 1.5, "highest_NQR_line_MHz": 0.751}}}, "structure": {"cell": {"a": 5.523, "c": 3.501}, "sites": [["Ni", "8h", 0.1978, 0.4005, 0], ["Cu", "2a", 0, 0, 0]], "relaxed_in": "r²SCAN", "starting_structure": "a calculated one from the Alexandria database"}, "ground_state": {"method": "r²SCAN", "program": "our DFT code", "energy_above_hull_meV_per_atom": 35, "magnetic_order": "ferromagnetic"}, "notes_on_the_results": {"notes": ["By Löwdin's projections, Cu's d orbitals hold 9.74 electrons, and dxy + dx²−y² − (dxz + dyz)/2 − dz² is −0.01, with z along the axis of Vzz. These counts move charge from anions to cations, so they compare only between sites with like neighbours, and to about 0.03 electron. A positive imbalance makes Vzz more positive, but uneven p orbitals, which aren't counted, often outweigh it.", "At Ni, a coarser mesh of k-points may change the gradient by up to a quarter, or by 0.04 × 10²¹ V/m² where it is small.", "Where the asymmetry is near 1, Vzz's sign and axis say little."]}, "run_times": {"this_property": ["Our DFT code, r²SCAN single point with electric field gradients, 2 runs (5 atoms, spin-polarised): 41 s (4,000 k-points) and 87 s (8,788 k-points) on 16 vCPUs (AMD EPYC).", "Our DFT code, r²SCAN single point (5 atoms, 2,048 k-points, spin-polarised): 78 s on 4 vCPUs (AMD EPYC).", "Together these used 39 vCPU-minutes."]}}